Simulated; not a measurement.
{"formula": "CuAu6Sb", "space_group": "P4/mmm", "property": "Mössbauer parameters", "of": {"nucleus": "197Au"}, "method": {"name": "r²SCAN", "program": "dft", "known_error": "Those of linear gold(I) were 11 to 38% too small, and those of square-planar gold(III) up to 1.9 mm/s off, most of all where the measured one is near zero."}, "notes": ["Spin–orbit coupling is left out, which can move the gradients at and beside Au and Sb. In our tests it moved some heavy elements' by next to nothing, and Bi's in Bi₂Se₃ by over half."], "caution": "Some of these results are doubtful; see the notes after them.", "values": {"sites": {"Au1": {"isomer_shift_mm_per_s": null, "quadrupole_splitting_mm_per_s": -0.79, "Vzz_1e21_V_per_m2": -7.45, "asymmetry": 0, "Vzz_axis": "along c"}, "Au2": {"isomer_shift_mm_per_s": null, "quadrupole_splitting_mm_per_s": -0.15, "Vzz_1e21_V_per_m2": -1.43, "asymmetry": 0, "Vzz_axis": "along c"}, "Au3": {"isomer_shift_mm_per_s": null, "quadrupole_splitting_mm_per_s": -0.83, "Vzz_1e21_V_per_m2": -7.41, "asymmetry": 0.59, "Vzz_axis": "at right angles to c"}}}, "structure": {"cell": {"a": 4.061, "c": 8.677}, "sites": [["Cu", "1a", 0, 0, 0], ["Au", "1c", 0.5, 0.5, 0], ["Au", "1d", 0.5, 0.5, 0.5], ["Au", "4i", 0, 0.5, 0.2278], ["Sb", "1b", 0, 0, 0.5]], "relaxed_in": "r²SCAN", "starting_structure": "a calculated one from the Alexandria database"}, "ground_state": {"method": "r²SCAN", "program": "dft", "energy_above_hull_meV_per_atom": 93, "magnetic_order": "none"}, "notes_on_the_results": {"notes": ["The parameters are for atoms at rest. Velocities are for the γ ray of 77.3 keV. The splitting has the sign of eQVzz, for the ground level's tabulated quadrupole moment Q of +547 mb (Stone, IAEA, INDC(NDS)-0833, 2021). A site's number counts its element's sites in the structure's order.", "At Au1 the isomer shift comes out as −0.16 mm/s.", "At Au2 the isomer shift comes out as +0.42 mm/s.", "At Au2, a coarser mesh of k-points changes the quadrupole splitting by 0.01 mm/s.", "At Au3 the isomer shift comes out as −0.04 mm/s.", "By Löwdin's projections in the DFT code, Au1's d orbitals hold 9.77 electrons, and dxy + dx²−y² − (dxz + dyz)/2 − dz² is +0.02, with z along the axis of Vzz; Au2's d orbitals hold 9.71 electrons, and dxy + dx²−y² − (dxz + dyz)/2 − dz² is −0.07, with z along the axis of Vzz; Au3's d orbitals hold 9.76 electrons, and dxy + dx²−y² − (dxz + dyz)/2 − dz² is 0.00, with z along the axis of Vzz. These counts move charge from anions to cations, so they compare only between sites with like neighbours, and to about 0.03 electron. A positive imbalance makes Vzz more positive, but uneven p orbitals, which aren't counted, often outweigh it.", "The isomer shift is against a source in Pt, from the density at the nucleus by a straight line that is fitted to the measured shifts of 12 sites. It misses those by nearly a fifth of their range, so the shift isn't given as a value."]}, "run_times": {"this_property": ["r²SCAN single point with electric field gradients (8 atoms, 2,700 k-points): 91 s on 4 vCPUs (Intel Xeon).", "r²SCAN single point with electric field gradients on a coarser k-mesh as a check (8 atoms, 1,210 k-points): 27 s on 4 vCPUs (Intel Xeon).", "r²SCAN single point (8 atoms, 576 k-points): 27 s on 4 vCPUs (AMD EPYC).", "Together these used 9.7 vCPU-minutes."]}}